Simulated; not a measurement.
{"material": "amorphous Ge₅₀Te₃₉Se₁₁", "family": "selector and phase-change alloys", "design": {"base": "Ge", "second": "Se", "second_percent": 11, "third": "Te", "third_percent": 39, "fourth": null, "fourth_percent": 0}, "nominal_atomic_percent": {"Ge": 50.0, "Se": 11.0, "Te": 39.0}, "method": "A learned potential (a NEP) cooled 6 melts of about 100 atoms (starting temperature 1200 K) at 0.7 to 2.1 K/ps, under 0.3 GPa, and another, PET-MAD, annealed them. r²SCAN+rVV10 then relaxed each glass's atoms and volume at 0 K. The melts were cooled under a load, which was chosen to bring six trial glasses near their measured densities. So fast a quench leaves more disorder than a real glass has, and the composition may really crystallise or unmix. The cells were relaxed in r²SCAN+rVV10 at one k-point, without spin, first by VASP and then more tightly by our DFT code, which moved a cell's atoms by up to 1.06 Å. The density, the neighbours, the spectrum and HSE06's levels are our DFT code's, of the cells as it left them. The moduli, the formation energy and any dielectric constant are VASP's, of the cells as VASP had left them. A cell counts as relaxed if no force is over 0.15 eV/Å. A learned potential proposes how the ions follow a strain or a field, and directions in which it slides are pinned. That can leave one cell's modulus a fifth too high. The moduli are Voigt's averages, an upper bound. Neighbours are counted within 0.4 Å of the sum of their covalent radii but not across four-membered rings, and their means are over the atoms. The mean bond length averages each kind of bond's median. The formation energy is from the elements' crystals and molecules, whose runs had their own cutoff and k-meshes, with no correction. The electrons' responses are plain r²SCAN's. The spectrum is our DFT code's, of independent electrons on a 2×2×2 mesh, with the empty bands raised by HSE06's shift. Tauc's line is fitted where α is 100,000 to 400,000 per cm. The index is at 1550 nm, from that spectrum alone. The index leaves out the defects' absorption, below the Tauc gap or under 0.25 eV in r²SCAN. A nearly gapless cell's index can be a fifth from the others'. The gap between a cell's HSE06 levels is left out where its gap at Γ in r²SCAN+rVV10 is under 0.25 eV, as such a cell may have a lower state with spin. In plain r²SCAN the mean gap of the cells whose HSE06 gaps are given is 0.44 eV at Γ, but 0.29 eV on the spectrum's mesh, so a gap at Γ can overstate a cell's band gap.", "check_against_measurements": {"summary": "Against measurements on chalcogenide films and glasses, this method's mean error, and its root-mean-square error in a change, were: density 3% low and 4% (32 cases, and 1 with no value); Young's modulus 14% low and 20% (32 cases); index 7% high and 11% (18 cases); dielectric constant κ 4% high and 24% (8 cases, and 2 with no value); Tauc gap 22% low and 29% (27 cases). Over amorphous materials of all sorts, they were 1% high and 2% for 50 bond lengths, and 1% high and 13% for 53 coordination numbers. Between like materials the Tauc gap did no better than predicting no change. There were too few cases to judge dielectric constant κ. No formation energy or thermal conductivity was compared. The check didn't have our DFT code's relaxation, spectra and levels, so the errors with those are untested.", "properties": {"density": {"bar": "met", "least_change_taken_as_resolved": "10%"}, "Young's modulus": {"bar": "missed, with an error in a change of 20%, against a bar of 13% and 44% for predicting no change", "least_change_taken_as_resolved": "22%"}, "refractive index": {"bar": "missed, with an error in a change of 11%, against a bar of 3.5% and 22% for predicting no change", "least_change_taken_as_resolved": "13%"}, "mean bond length": {"bar": "missed, with an error in a change of 2.7% among films, against a bar of 2% and 22% for predicting no change", "least_change_taken_as_resolved": "4%"}, "mean coordination number": {"bar": "missed, with an error in a change of 13% (15% among films), against a bar of 10% and 69% for predicting no change", "least_change_taken_as_resolved": "17%"}}, "failed": {"Tauc gap, between like materials": "an error in a change of 29%, against a bar of 9% and 24% for predicting no change"}}, "density_g_per_cm3": {"mean": 5.438, "standard_error": 0.032, "cells": 6}, "youngs_modulus_gpa": null, "refractive_index": {"mean": 4.591, "standard_error": 0.073, "cells": 6}, "static_dielectric_constant": {"mean": 29.272, "standard_error": 0.137, "cells": 2}, "tauc_gap_ev": {"mean": 0.453, "standard_error": 0.043, "cells": 6}, "mean_coordination": {"mean": 3.013, "standard_error": 0.017, "cells": 6}, "mean_bond_length_angstrom": {"mean": 2.656, "standard_error": 0.007, "cells": 6}, "formation_energy_ev_per_atom": {"mean": 0.025, "standard_error": 0.002, "cells": 6}, "reuss_lower_bound_on_youngs_modulus_gpa": null, "neighbours": {"Ge": {"Ge": {"number": 0.967, "median_distance_angstrom": 2.562}, "Se": {"number": 0.53, "median_distance_angstrom": 2.479}, "Te": {"number": 2.0, "median_distance_angstrom": 2.726}}, "Se": {"Ge": {"number": 2.409, "median_distance_angstrom": 2.479}}, "Te": {"Ge": {"number": 2.564, "median_distance_angstrom": 2.726}}}, "spectrum": {"note": "Near and below the gap it includes the defect states that so fast a quench leaves. There one cell's transition can dominate, and so coarse a mesh can exaggerate it. Points that those lowest transitions dominate are left out.", "photon_energy_ev": [1.0, 1.5, 2.0, 2.5, 3.0, 3.5], "epsilon_2": [8.499, 11.882, 14.376, 16.416, 17.163, 16.731]}, "each_cells_hse06_gap_between_levels_at_gamma_ev": [0.77, null, null, 0.731, 0.659, 0.421], "hse06_shift_of_the_spectrum_ev": 0.251, "each_cells_refractive_index": [4.689, 4.359, 4.641, 4.49, 4.564, 4.877], "notes_on_the_results": {"why_null": "Values of youngs_modulus_gpa and reuss_lower_bound_on_youngs_modulus_gpa that aren't known to be sound are left out.", "remarks": ["2 of the 6 melts showed Bragg peaks at first, and ended amorphous only when cooled again, faster.", "Cell 2 gave no response to a field. As VASP had left it, its gap in r²SCAN is under 0.25 eV, which is too narrow for a finite field.", "Cell 3 gave no response to a field. As VASP had left it, its gap in r²SCAN is under 0.25 eV, which is too narrow for a finite field.", "HSE06's highest filled and lowest empty levels at Γ may be a defect's.", "HSE06's shift is how much further apart it puts the six levels on each side of the gap, on average, than r²SCAN does.", "Tauc's line is fitted to the cells' mean r²SCAN spectrum of independent electrons, raised by HSE06's shift, where α is 100,000 to 400,000 cm⁻¹.", "The cells that have a spectrum have a mean density of 5.438 g/cm³.", "These cells' mean spectrum absorbs at the index's wavelength (α is about 70,000 cm⁻¹), so that figure is the real part."]}, "run_times": ["melt and quench on a learned NEP in LAMMPS, and an anneal on PET-MAD-S 1.6, 6 runs (100 atoms): 1,053 to 1,676 s each on 4 vCPUs (AMD EPYC).", "r²SCAN+rVV10 relaxation in our DFT code, 6 runs (100 atoms): 88 to 294 s each on 8 vCPUs (AMD EPYC, Intel Xeon).", "r²SCAN optical spectrum and HSE06 levels in our DFT code, 6 runs (100 atoms): 112 to 260 s each on 16 vCPUs (AMD EPYC)."]}